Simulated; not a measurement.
{"formula": "W2MoS6", "space_group": "P3m1", "property": "second-order optical susceptibility", "method": {"name": "r²SCAN perturbation theory to third order, for the electrons at low frequency with the ions held, on the structure from r²SCAN+rVV10", "program": "The DFT code for the response for the crystal's structure, with our own scripts for the figures over directions", "known_error": "In our tests on CdTe, ZnGeP₂, GaAs and ZnO, whose gaps in r²SCAN are under 1.5 eV, the largest entries were 1.2, 1.2, 1.35 and 3.2 times those measured with infrared light (ZnO's by Zu et al., arXiv:2304.14532), and a smaller entry was far rougher."}, "notes": ["The response has local fields but no excitons, and keeps r²SCAN's own gap, which is about 1.2 eV on its k-mesh, though a mesh can miss the band edges.", "d is half of χ⁽²⁾, in Voigt's notation with x along a and z along c. Symmetry, and Kleinman's at low frequency, gives the entries that aren't listed, and all change sign in the inverted crystal.", "A powder's d is Kurtz and Perry's root mean square over orientations, which ignores phase matching. The largest d is a size, without its sign.", "The values leave out spin–orbit coupling."], "caution": "The crystal's structure or ground state is in some doubt; see the notes after the results.", "values": {"powder_d_pm_per_V": 0.74, "largest_d_with_pump_and_harmonic_polarised_alike_pm_per_V": 0.92, "light_polarised_for_that_d": "at θ = 57° from z and φ = 30° from x", "d_pm_per_V": {"d31": -0.76, "d22": 0.11, "d33": 0.07}, "refractive_indices_for_light_polarised": {"across c": 3.647, "along c": 2.207}, "miller_ratio_pm_per_V": 0.001}, "structure": {"cell": {"a": 3.17, "c": 19.295}, "sites": [["W", "1a", 0, 0, 0], ["W", "1b", "1/3", "2/3", 0.3237], ["Mo", "1a", 0, 0, 0.6467], ["S", "1a", 0, 0, 0.2427], ["S", "1a", 0, 0, 0.4047], ["S", "1b", "1/3", "2/3", 0.081], ["S", "1b", "1/3", "2/3", 0.566], ["S", "1b", "1/3", "2/3", 0.7274], ["S", "1b", "1/3", "2/3", 0.919]], "relaxed_in": "r²SCAN+rVV10", "starting_structure": "a calculated one from the Alexandria database"}, "ground_state": {"method": "r²SCAN+rVV10", "program": "dft", "energy_above_hull_meV_per_atom": 8, "magnetic_order": "none"}, "notes_on_the_results": {"notes": ["Miller's ratio is the powder's d over the cube of the mean linear susceptibility. The run bounds its own numerical error at 0.01 pm/V in an entry of d, which leaves out the errors of the cutoff and the PAW data.", "The structure was relaxed with older ones.", "The remaining notes are on the crystal's structure and ground state.", "In a separate calculation of its elastic constants at 0 K, a strain lowered the structure's energy, so it came out mechanically unstable. These values are for it undistorted.", "At its size, the gap in r²SCAN+rVV10 is typically 20 to 40% too narrow, by our tests, and can be under half the real one."]}, "run_times": {"this_property": ["r²SCAN DFPT Raman tensors and χ⁽²⁾ with their ground state (9 atoms, 98 k-points, further k-points of its own for the field's response): 3.3 min on 16 vCPUs (Intel Xeon)."]}}